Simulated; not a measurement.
{"formula": "SrYF5", "space_group": "C2/c", "property": "doping limits", "method": {"name": "r²SCAN supercells of the charged native defects, at one k-point, corrected for their size, and set against HSE06's band edges", "program": "VASP 6.6.1, with our DFT code for the band edges and the permittivity, and pydefect 0.10.1 for the correction", "known_error": "Where two crystals' limits differed by 0.75 eV or more, the one with the lower value had reached the higher measured carrier density in 26 of 26 p-type pairs, mostly against three oxides, and 36 of 47 n-type ones, and in wide gaps the limits can be too hopeful by 0.7 eV or more."}, "notes": ["The limits are from vacancies of Sr, Y and F; interstitial Sr, Y and F; the antisites F on Sr, F on Y, Sr on F, Y on F, Y on Sr and Sr on Y. Net charges are in brackets, with any spin. With its electrons paired, each is taken at its usual charges, or, if it has none, at growing charges of both signs, up to one that is too great for it, and beyond 4 only as far as its ions' full charges lead. Unpaired electrons are tried where one of those states has a level for them. A listed state needn't be the defect's stable one anywhere in the gap, and at a high charge may include carriers that the host traps beside it. The supercell has 56 atoms, and its images lie 9.8 Å apart. There, at one mean-value k-point, away from Γ, VASP relaxed 84 defect structures with PBEsol, and then, with r²SCAN, each defect's best at each charge that it held. A relaxation stops, often at its first step in the second functional, once it is predicted to gain under 4 meV more in the first or 8 meV in the second, and that gain is counted. One that runs out of steps may have up to 50 meV left. The size correction (after Kumagai and Oba) uses a static permittivity of 8 to 32 by axis.", "A limit is the Fermi level at which the first of these native defects costs nothing, and says nothing of whether a dopant dissolves or is shallow. The growth may be as rich in F as the element is at 0 K, and isn't limited by the hot gas.", "The remaining notes are on the crystal's structure and ground state.", "The gap of a halide in r²SCAN is typically 25 to 35% too narrow, by our tests."], "caution": "Some of these results are doubtful; see the notes after them.", "values": {"host_band_gap_eV": 9.48, "p_type_limit_above_valence_band_eV": 0.81, "n_type_limit_below_conduction_band_eV": 1.03, "growth_for_these_limits": "the best for each doping", "are_only_lower_bounds": true}, "structure": {"cell": {"a": 4.289, "b": 15.66, "c": 5.673, "beta": 93.2}, "sites": [["Sr", "4e", 0, 0.1766, 0.25], ["Y", "4e", 0, 0.4239, 0.25], ["F", "4e", 0, 0.8757, 0.25], ["F", "8f", 0.0081, 0.3106, 0.0007], ["F", "8f", 0.2354, 0.4617, 0.6028]], "relaxed_in": "r²SCAN", "starting_structure": "a calculated one, made by putting other elements into a structure from the Materials Project or the Crystallography Open Database and relaxing it with the learned potential PET-OMat"}, "ground_state": {"method": "r²SCAN", "program": "our DFT code", "energy_above_hull_meV_per_atom": 16, "magnetic_order": "none"}, "notes_on_the_results": {"notes": ["Aligned by the mean electrostatic potential, HSE06's valence-band top lies 1.06 eV below r²SCAN's, and its conduction-band bottom 0.38 eV above r²SCAN's, whose gap is 8.04 eV with the supercell's settings. The chemical potentials are bounded by the crystal's competing phases, calculated in our DFT code with r²SCAN at 0 K. Any lower form of its own formula is ignored. These energies put the crystal 16 meV per atom above its competing phases of other formulas, which is within the functional's error, so it is taken as level with them, which narrows the chemical potentials' range or fixes them.", "p-type limit: 0.81 eV, counted from the valence-band top into the gap. With the Fermi level there, Y on Sr (+) costs nothing. This is with chemical potentials, counted from the elements at 0 K, of −12.87 eV for Sr, −17.94 eV for Y and 0.00 eV for F, in equilibrium with F₂, solid YF₃ from the Materials Project and solid Sr₄Y₃F₁₇ (structure by analogy). The limit depends on how stable solid Sr₄Y₃F₁₇ really is, for which only a predicted structure was used.", "In that growth, with the Fermi level at the valence-band top, the formation energies, in the order in which the donors would pin it, are −0.81 eV for Y on Sr (+), −0.54 eV for the F vacancy (+), −0.02 eV for interstitial F (+), 1.57 eV for Y on F (4+), 1.85 eV for Sr on F (3+), 2.65 eV for interstitial Y (3+), 2.99 eV for interstitial Sr (2+), 1.68 eV for F on Y (+, spin 1/2), 8.19 eV for Y on F (3+, spin 1/2), 8.77 eV for interstitial Y (2+, spin 1/2), 9.13 eV for Sr on F (2+, spin 1/2), 14.77 eV for Y on F (2+), 10.62 eV for interstitial Sr (+, spin 1/2), 16.70 eV for Sr on F (+) and 22.28 eV for Y on F (+, spin 1/2). For a lower form of interstitial Sr (2+) and a lower form of interstitial Y (3+) there is only a rough estimate from PBEsol, by which each would pin the Fermi level later. Y on Sr (+) has 10 F at 2.32 to 2.96 Å, where Sr had 10 F at 2.53 to 2.95 Å.", "n-type limit: 1.03 eV, counted from the conduction-band bottom into the gap. With the Fermi level there, the Sr vacancy (2−) costs nothing. This is with chemical potentials, counted from the elements at 0 K, of −0.91 eV for Sr, 0.00 eV for Y and −5.98 eV for F, in equilibrium with elemental Y, solid YF₃ from the Materials Project and solid Sr₄Y₃F₁₇ (structure by analogy). The limit depends on how stable solid Sr₄Y₃F₁₇ really is, for which only a predicted structure was used.", "In that growth, with the Fermi level at the conduction-band bottom, the formation energies, in the order in which the acceptors would pin it, are −2.06 eV for the Sr vacancy (2−), −0.85 eV for Sr on Y (−), −1.58 eV for the Y vacancy (3−), −0.39 eV for the F vacancy (−), −0.36 eV for interstitial F (−), −1.07 eV for F on Sr (3−), −0.40 eV for the F vacancy (2−, spin 1/2), −0.32 eV for F on Y (4−), 4.82 eV for Y on F (4−), 4.39 eV for Y on F (3−, spin 1/2), 5.17 eV for F on Y (3−, spin 1/2), 5.55 eV for Sr on F (3−, spin 1), 4.54 eV for Y on F (2−), 4.73 eV for F on Sr (2−, spin 1/2), 5.16 eV for the Y vacancy (2−, spin 1/2), 5.55 eV for Sr on F (2−, spin 1/2), 4.91 eV for Y on F (−, spin 1/2), 11.91 eV for F on Y (2−), 6.13 eV for Sr on F (−, spin 1), 12.23 eV for F on Sr (−) and 19.58 eV for F on Y (−, spin 1/2). Where a defect costs more at a greater charge, by these energies it never takes that charge with the Fermi level in the gap. For a lower form of F on Y (4−) and Sr on F (4−) there is only a rough estimate from PBEsol, by which each would pin the Fermi level later. Around the Sr vacancy (2−), its 10 nearest F (at first 2.53 to 2.95 Å away) move about 0.2 Å outwards.", "HSE06 often falls short in a gap this wide. DD-RSH-CAM, a hybrid whose exact exchange follows the crystal's screening in r²SCAN, puts the band edges 13.2 eV apart, by our DFT code and without spin–orbit coupling. With its edges in place of HSE06's, the same defects would give a p-type limit of 3.54 eV and an n-type limit of 1.99 eV. That can't be trusted across so large a difference, but the limits from HSE06 are probably too hopeful.", "F on Sr (+) and F on Y (2+) are left out, since each doesn't hold that charge here, and takes electrons from the valence band or from distant atoms. Y on F (5−) is left out, since it doesn't hold that charge here, and gives electrons to the conduction band or to distant atoms. Whether a defect holds a charge was tested only in PBEsol or r²SCAN, so a state that is left out might be held with the Fermi level between r²SCAN's band edge and HSE06's. The p-type limit lies beyond r²SCAN's own band edge, so such a state could pin the Fermi level sooner.", "A self-trapped hole in the perfect crystal, which isn't counted here, costs nothing with the Fermi level 1.85 eV above the valence-band top, so by this method it pins the Fermi level there first.", "A self-trapped electron in the perfect crystal, which isn't counted here, costs nothing with the Fermi level 1.15 eV below the conduction-band bottom, so by this method it pins the Fermi level there first."]}, "run_times": {"this_property": ["Our DFT code, r²SCAN single point (14 atoms, 48 k-points): 7 s on 4 vCPUs (AMD EPYC).", "Our DFT code, HSE06 single point with band energies (14 atoms, 36 k-points, bands at 3 k-points): 39 s on 16 vCPUs (AMD EPYC).", "Our DFT code, r²SCAN single point with band energies (14 atoms, 108 k-points, bands at 4 k-points): 11 s on 4 vCPUs (AMD EPYC).", "Our DFT code, r²SCAN DFPT Γ-point phonons, permittivity and Born charges with their ground state (14 atoms, 48 k-points, further k-points of its own for the field's response): 29 s on 16 vCPUs (AMD EPYC).", "pydefect, finite-size charge corrections, 123 runs: 2 to 3 s each on 4 vCPUs, summing to 4.3 min.", "Our DFT code, r²SCAN DFPT permittivity and Born charges with their ground state (14 atoms, 48 k-points, further k-points of its own for the field's response): 10 s on 16 vCPUs (AMD EPYC).", "Our DFT code, RPA@r²SCAN dielectric matrix at one q-point with its ground state (14 atoms, 6 k-points, 793 empty bands, 150 eV screening cutoff): 17 s on 16 vCPUs (AMD EPYC).", "Our DFT code, DD-RSH-CAM single point (14 atoms, 36 k-points): 30 s on 16 vCPUs (AMD EPYC).", "Our DFT code, DD-RSH-CAM's screened stand-in single point with band energies (14 atoms, 36 k-points, bands at 3 k-points): 50 s on 16 vCPUs (AMD EPYC).", "Its runs, timed or not, include those on the perfect crystal, and any on an element, but not those behind its hull of competing phases."]}}